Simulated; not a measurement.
{"formula": "Cr2AlC", "space_group": "P6_3/mmc", "property": "the elastic constants, and the bulk, shear and Young's moduli", "method": {"name": "small strains, starting from the crystal as relaxed in r²SCAN+rVV10", "program": "our DFT code", "run_in": "r²SCAN+rVV10", "as_run": ["Our DFT code strained the relaxed crystal, in r²SCAN+rVV10."], "in_general": "The cell is strained slightly along each independent direction, its atoms are relaxed, and the elastic constants are read from the stresses, in the ground state's own method and magnetic order. The moduli are Hill's means for a dense polycrystal at 0 K. They say how a perfect crystal gives at first, and nothing of when it yields or breaks. Our DFT code, VASP or ABINIT gives the forces and stresses, and our own scripts fit the constants to them. Outside our DFT code they also relax the atoms, and they correct VASP's stress for its cutoff."}, "notes": ["Our DFT code strained the relaxed crystal, in r²SCAN+rVV10."], "values": {"bulk_modulus_in_GPa": 170, "shear_modulus_in_GPa": 137, "Young's_modulus_in_GPa": 323}, "structure": {"cell": {"a": 2.845, "c": 12.768}, "sites": [["Cr", "4f", "1/3", "2/3", 0.5859], ["Al", "2c", "1/3", "2/3", 0.25], ["C", "2a", 0, 0, 0]], "relaxed_in": "r²SCAN+rVV10", "starting_structure": "a calculated one from the Materials Project"}, "notes_on_the_results": {"notes": ["Elastic constants in GPa (atoms relaxed under strains of about 2%, x along a and y in the plane of a and b, averaged over magnetic domains): C₁₁ = 353, C₁₂ = 66.0, C₁₃ = 85.5, C₃₃ = 355, C₄₄ = 133.", "A polycrystal, by Hill's mean: bulk modulus 170 GPa, shear modulus 137 GPa, Young's modulus 323 GPa, Poisson's ratio 0.18."]}, "run_times": {"this_calculation": ["Our DFT code, r²SCAN+rVV10 relaxation in a fixed cell for the elastic constants, 7 runs (16 atoms, 2,016 k-points, spin-polarised): from 3.7 min (3 steps) to 19 min (4 steps) on 16 vCPUs, summing to 72 min."]}}